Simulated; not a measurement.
{"material": "ZrN on GaP(001)", "family": "semiconductors under one contact", "design": {"semiconductor": "GaP", "face": "(001)", "contact": "ZrN"}, "name": "ZrN on GaP(001)", "semiconductor": "GaP", "semiconductor_face": "(001)", "contact": "ZrN", "contact_structure": "rock salt", "contact_space_group": "Fm-3m", "spin": "none, so any magnetic order is left out", "terminating_element": null, "segregated_element": null, "method": "Periodic cells of alternating semiconductor and contact, each with two interfaces and its own orientation of the contact, which takes the strain. The learned potential PET-MAD chose each cell's endings and arrangement. Our DFT code then relaxed all but the semiconductor's middle in r²SCAN (PAW, 480 eV). A barrier joins r²SCAN's Fermi level to the bulk's HSE06 band edges through the electrostatic potential in that middle, with spin–orbit coupling in the valence edge. It and the interface energy are means of the cell's two interfaces. The interface energy is against the bulk semiconductor and the strained contact, whose strain energy is the learned potential's, at the chemical potentials given, which are in the middle of any range that is left free, and against the pure element for any added atoms. That with no reservoir has each cell at the potentials that favour it least, of those that the two crystals allow. A relaxation has settled once its forces are under 0.12 eV/Å and the next step promises under 0.03 eV, or once they are under 0.35 eV/Å and two steps have gained under 0.03 eV.", "check_against_measurements": {"summary": "The calculated electron barriers were compared with 84 published values, for cleanly laid metals and a few silicides on 16 semiconductors, and their difference between two semiconductors under one contact was 0.42 eV off (root mean square), or 0.38 eV without two partly finished cases. Diamond, SiC, GaN and ZnO were then set aside, as their barriers had been 0.6 to 1.2 eV off in separate checks of changing the contact, and on the other eleven it was 0.30 eV off, against 0.58 eV for predicting none, with barriers that were 0.16 eV too low on average, and nearly 0.4 eV on ZnS, ZnTe and CdTe. The difference between two contacts on one III–V crystal was worse than predicting none, and so was that between two nitrides or other such compounds on Si or Ge. On Ge, counting a later comparison, six of the seven contacts that were calculated under 0.35 eV measure 0.49 to 0.60. The ordered alloys, InAs, GaSb, AlSb, AlP, BP, BAs, BeTe, CdSe, the polar faces of CdS, compound contacts on any of these but Si and Ge, hole barriers, interface energies and the effect of changing the face are unchecked.", "properties": {"electron barrier": {"bar": "missed, with an error in a change of 0.42 eV, against a bar of 0.40 and 1.50 for predicting no change, once two partly finished cases are counted", "least_change_taken_as_resolved": "0.45 eV"}}, "failed": {"a barrier's change between two contacts on one III–V crystal": "an error in a change of 0.22 eV, against a bar of 0.40 and 0.17 for predicting no change", "a barrier's change between two nitrides or other such compounds on Si or Ge": "an error in a change of 0.36 eV, against a bar of 0.40 and 0.26 for predicting no change"}}, "notes": ["with one cell, the barrier is that of the arrangement found, and another search could give a different one", "every interface is clean and at 0 K; the search lets the outer 3 to 4 Å of each crystal mix, which for a reactive metal can take up most or all of the contact, as that may be only 11 Å thick", "the search is short and can miss the lowest arrangement, and the barriers have no image lowering or band bending", "the k-mesh is shifted to leave out the zone's centre, so states at a band's very edge aren't sampled; a negative barrier means that the Fermi level lies in the band, and its size is rough", "VASP supplied the band edges' small steps from the k-mesh to the true extrema, and the spin–orbit shift"], "caution": "Some of these results are doubtful; see the notes after them.", "electron_barrier_eV": 1.04, "hole_barrier_eV": 1.2, "hse06_band_gap_eV": 2.23, "interface_energy_J_per_m2": 1.46, "interface_energy_with_no_reservoir_J_per_m2": 2.79, "values_are": "means over the cells", "cells_without_a_result": 0, "barrier_standard_error_eV": 0.14, "barrier_standard_error_is": "from the 0.14 eV by which such a contact's cells usually scatter", "chemical_potentials_against_the_elements_eV": {"Ga": -0.53, "P": -0.53, "Zr": -1.94, "N": -1.94}, "cells": [{"contact_face": "(111)", "contact_strains_percent": [0.8, -3.0], "area_angstrom2": 44.6, "formula": "Ga24N25P27Zr28", "electron_barrier_eV": 1.04, "hole_barrier_eV": 1.2, "interface_energy_J_per_m2": 1.46, "k_mesh": [6, 4, 1], "largest_force_eV_per_angstrom": 0.114, "relaxation_settled": true, "thickest_mixed_layer_angstrom": 0.0, "contact_atoms": 53, "contact_atoms_over_3.6_angstrom_from_the_semiconductors": 41, "structure_from_the_learned_potential": {"lattice_angstrom": [[3.854, 3.854, 0.0], [-7.707, 3.854, 0.0], [3.303, 1.0, 38.77]], "species": ["Zr", "Zr", "Zr", "Zr", "Zr", "N", "N", "N", "N", "N", "Zr", "Zr", "Zr", "Zr", "P", "P", "P", "Ga", "Ga", "Ga", "P", "P", "P", "Ga", "Ga", "Ga", "P", "P", "P", "Ga", "Ga", "Ga", "P", "P", "P", "Ga", "Ga", "Ga", "P", "P", "P", "Ga", "Ga", "Ga", "P", "P", "P", "Ga", "Ga", "Ga", "P", "P", "P", "Ga", "Ga", "Ga", "P", "P", "P", "Ga", "Ga", "Ga", "P", "P", "P", "Zr", "Zr", "Zr", "Zr", "N", "N", "N", "N", "N", "Zr", "Zr", "Zr", "Zr", "Zr", "N", "N", "N", "N", "N", "Zr", "Zr", "Zr", "Zr", "Zr", "N", "N", "N", "N", "N", "Zr", "Zr", "Zr", "Zr", "Zr", "N", "N", "N", "N", "N"], "cartesian_positions_angstrom": [[0.191, 1.409, -14.686], [-4.492, 6.084, -14.682], [-2.071, 3.819, -14.667], [0.934, 4.539, -14.625], [-5.226, 2.969, -14.619], [-3.362, 2.513, -13.481], [-2.71, 5.539, -13.347], [-0.335, 3.181, -13.338], [-5.727, 4.782, -13.276], [2.71, 4.036, -13.284], [-3.907, 4.209, -12.158], [-1.661, 1.986, -12.117], [-3.249, 7.338, -12.059], [1.376, 2.715, -12.017], [0.066, 5.728, -10.446], [-3.98, 5.751, -10.135], [0.028, 1.557, -10.131], [-1.847, 5.8, -8.948], [-2.018, 1.917, -8.875], [1.889, 1.951, -8.705], [-1.905, 3.872, -7.558], [-5.756, 3.815, -7.479], [1.891, 3.898, -7.443], [-3.821, 3.858, -6.138], [0.005, -0.006, -6.126], [-0.031, 3.859, -6.113], [-3.854, 5.781, -4.769], [0.0, 1.927, -4.769], [-3.854, 1.927, -4.769], [-1.927, 1.927, -3.406], [-1.927, 5.781, -3.406], [1.927, 1.927, -3.406], [-1.927, 3.854, -2.044], [-5.781, 3.854, -2.044], [1.927, 3.854, -2.044], [0.0, 0.0, -0.681], [0.0, 3.854, -0.681], [-3.854, 3.854, -0.681], [0.0, 1.927, 0.681], [-3.854, 1.927, 0.681], [-3.854, 5.781, 0.681], [-1.927, 5.781, 2.044], [1.927, 1.927, 2.044], [-1.927, 1.927, 2.044], [-5.781, 3.854, 3.406], [1.927, 3.854, 3.406], [-1.927, 3.854, 3.406], [0.0, 3.854, 4.769], [-3.854, 3.854, 4.769], [0.0, 0.0, 4.769], [-3.867, 1.925, 6.131], [-3.846, 5.779, 6.135], [0.004, 1.929, 6.136], [-1.937, 1.96, 7.472], [-5.767, 5.776, 7.491], [-1.931, 5.75, 7.512], [1.881, 3.89, 8.802], [-5.743, 3.831, 8.846], [-1.947, 3.831, 8.923], [-0.027, 0.042, 10.068], [0.011, 3.944, 10.24], [-3.874, 3.775, 10.316], [0.376, 1.901, 11.497], [-3.828, 5.911, 11.5], [0.067, 5.712, 11.811], [-0.799, 0.552, 13.381], [-5.415, 5.174, 13.426], [-0.07, 3.587, 13.488], [-2.284, 5.836, 13.524], [-6.714, 3.802, 14.639], [1.739, 3.072, 14.65], [-1.265, 2.263, 14.705], [-3.619, 4.64, 14.712], [-0.591, 5.294, 14.843], [-4.905, 3.299, 15.99], [1.232, 4.846, 15.991], [-1.9, 4.0, 16.033], [-4.164, 6.42, 16.05], [0.509, 1.736, 16.053], [-5.424, 5.078, 17.391], [-2.365, 5.841, 17.37], [-0.061, 3.538, 17.373], [-0.825, 0.48, 17.391], [-3.162, 2.742, 17.388], [-1.351, 2.238, 18.729], [1.735, 3.016, 18.726], [-3.67, 4.551, 18.729], [-0.587, 5.319, 18.728], [-6.744, 3.785, 18.729], [0.438, 1.72, 20.067], [-4.188, 6.338, 20.068], [-1.878, 4.025, 20.069], [1.206, 4.8, 20.066], [-4.96, 3.249, 20.069], [-3.175, 2.734, 21.412], [-0.088, 3.506, 21.411], [-5.491, 5.038, 21.409], [-2.407, 5.809, 21.413], [-0.86, 0.417, 21.408], [-1.363, 2.228, 22.748], [1.696, 2.982, 22.762], [-3.698, 4.491, 22.744], [-0.608, 5.284, 22.768], [-6.808, 3.747, 22.744]]}, "structure_relaxed_in_r2scan": {"lattice_angstrom": [[3.854, 3.854, 0.0], [-7.707, 3.854, 0.0], [3.317, 0.996, 38.74]], "species": ["Zr", "Zr", "Zr", "Zr", "Zr", "N", "N", "N", "N", "N", "Zr", "Zr", "Zr", "Zr", "P", "P", "P", "Ga", "Ga", "Ga", "P", "P", "P", "Ga", "Ga", "Ga", "P", "P", "P", "Ga", "Ga", "Ga", "P", "P", "P", "Ga", "Ga", "Ga", "P", "P", "P", "Ga", "Ga", "Ga", "P", "P", "P", "Ga", "Ga", "Ga", "P", "P", "P", "Ga", "Ga", "Ga", "P", "P", "P", "Ga", "Ga", "Ga", "P", "P", "P", "Zr", "Zr", "Zr", "Zr", "N", "N", "N", "N", "N", "Zr", "Zr", "Zr", "Zr", "Zr", "N", "N", "N", "N", "N", "Zr", "Zr", "Zr", "Zr", "Zr", "N", "N", "N", "N", "N", "Zr", "Zr", "Zr", "Zr", "Zr", "N", "N", "N", "N", "N"], "cartesian_positions_angstrom": [[0.196, 1.416, -14.665], [-4.508, 6.101, -14.665], [-2.087, 3.834, -14.646], [0.92, 4.562, -14.618], [-5.23, 2.984, -14.604], [-3.38, 2.519, -13.481], [-2.731, 5.553, -13.363], [-0.339, 3.2, -13.38], [-5.735, 4.801, -13.3], [2.696, 4.069, -13.297], [-3.93, 4.232, -12.158], [-1.674, 2.008, -12.118], [-3.264, 7.364, -12.078], [1.352, 2.728, -12.046], [0.078, 5.712, -10.444], [-3.956, 5.77, -10.12], [0.034, 1.588, -10.142], [-1.837, 5.8, -8.956], [-2.003, 1.901, -8.881], [1.894, 1.932, -8.713], [-1.9, 3.863, -7.556], [-5.752, 3.807, -7.476], [1.899, 3.885, -7.443], [-3.817, 3.854, -6.145], [0.009, -0.008, -6.13], [-0.026, 3.856, -6.12], [-3.854, 5.781, -4.769], [0.0, 1.927, -4.769], [-3.854, 1.927, -4.769], [-1.927, 1.927, -3.406], [-1.927, 5.781, -3.406], [1.927, 1.927, -3.406], [-1.927, 3.854, -2.044], [-5.781, 3.854, -2.044], [1.927, 3.854, -2.044], [0.0, 0.0, -0.681], [0.0, 3.854, -0.681], [-3.854, 3.854, -0.681], [0.0, 1.927, 0.681], [-3.854, 1.927, 0.681], [-3.854, 5.781, 0.681], [-1.927, 5.781, 2.044], [1.927, 1.927, 2.044], [-1.927, 1.927, 2.044], [-5.781, 3.854, 3.406], [1.927, 3.854, 3.406], [-1.927, 3.854, 3.406], [0.0, 3.854, 4.769], [-3.854, 3.854, 4.769], [0.0, 0.0, 4.769], [-3.859, 1.925, 6.129], [-3.839, 5.778, 6.133], [0.008, 1.926, 6.134], [-1.93, 1.951, 7.482], [-5.762, 5.771, 7.494], [-1.922, 5.739, 7.518], [1.898, 3.879, 8.81], [-5.73, 3.825, 8.842], [-1.938, 3.822, 8.928], [-0.002, 0.032, 10.079], [0.027, 3.924, 10.251], [-3.875, 3.761, 10.334], [0.337, 1.884, 11.514], [-3.841, 5.888, 11.496], [0.072, 5.696, 11.816], [-0.801, 0.564, 13.426], [-5.433, 5.185, 13.446], [-0.082, 3.591, 13.489], [-2.299, 5.85, 13.537], [-6.725, 3.797, 14.675], [1.717, 3.078, 14.667], [-1.28, 2.268, 14.746], [-3.629, 4.657, 14.741], [-0.594, 5.308, 14.854], [-4.903, 3.298, 15.981], [1.22, 4.85, 15.992], [-1.902, 4.004, 16.024], [-4.176, 6.43, 16.05], [0.512, 1.726, 16.032], [-5.433, 5.09, 17.405], [-2.381, 5.851, 17.366], [-0.067, 3.532, 17.377], [-0.829, 0.484, 17.402], [-3.159, 2.744, 17.396], [-1.344, 2.238, 18.739], [1.726, 3.028, 18.747], [-3.676, 4.551, 18.732], [-0.589, 5.346, 18.738], [-6.752, 3.796, 18.738], [0.437, 1.719, 20.06], [-4.191, 6.344, 20.056], [-1.885, 4.029, 20.044], [1.204, 4.815, 20.066], [-4.966, 3.265, 20.067], [-3.178, 2.741, 21.376], [-0.096, 3.502, 21.374], [-5.491, 5.044, 21.368], [-2.405, 5.817, 21.374], [-0.855, 0.43, 21.386], [-1.372, 2.24, 22.723], [1.708, 2.987, 22.742], [-3.707, 4.502, 22.706], [-0.612, 5.3, 22.747], [-6.803, 3.752, 22.713]]}}], "notes_on_the_results": {"notes": ["in cell 1 the two interfaces together are rich in the semiconductor's anions, as the search could choose among a face's endings and add atoms; a real contact with fewer to draw on could have another barrier", "the search could add or remove atoms at the chemical potentials given, as if from a reservoir, and the interface energy includes what that gained; had the two crystals been their only source, with pure elements left over, the same cells would give 2.79 J/m², or less if those elements reacted in turn"]}, "run_times": ["structure search with the learned potential PET-MAD, 6 runs (104 to 203 atoms): 370 to 1,117 s each on 16 vCPUs (AMD EPYC, Intel Xeon).", "r²SCAN relaxation in our DFT code (104 atoms): 122 s on 16 vCPUs (AMD EPYC).", "r²SCAN single point in our DFT code (104 atoms): 347 s on 16 vCPUs (AMD EPYC)."]}